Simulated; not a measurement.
{"formula": "GdYO2Te", "space_group": "I4mm", "property": "magnetocrystalline anisotropy and orbital moments", "method": {"name": "r²SCAN with spin–orbit coupling, in the projected form, by second variation, and then self-consistently", "program": "dft", "known_error": "On insulators of Gd and Eu in our tests, the results that passed our checks missed the measured anisotropy by up to 0.4 meV for each such atom. r²SCAN has no unique form for spins that can tilt. On 60 random magnets with small cells, in the DFT code but with older PAW data and coarser k-meshes, the spin–orbit part in its multicollinear form, which we trust less, differed from the projected form's by a median of 21%, and had the other sign for 6."}, "notes": ["In the calculated order, spins are opposed in all of the Gd–Gd pairs at 3.94 Å and in none at 5.58 Å. The real crystal's pattern can be another.", "A half-filled f shell has next to no orbital moment, so its own anisotropy is small. In our tests on gadolinium and on compounds of it and of europium, the results that passed our checks missed the measured anisotropy by up to 0.4 meV for each such atom in insulators, in r²SCAN, and by up to 1.8 in metals, in PBEsol.", "The anisotropy is for 0 K, and includes the dipolar energy. We haven't tested the orbital moments against measurements.", "The remaining notes are on the crystal's structure and ground state.", "The gap in r²SCAN is typically 20 to 30% too narrow, by our tests.", "r²SCAN can choose the wrong magnetic order, or give one to a crystal that really has none."], "values": {"anisotropy_constant_MJ_per_m3": 0.0037, "anisotropy_energy_meV_per_magnetic_atom": 0.0022, "easy_axis": "[110]", "hard_axis": "[1 −1 0]", "direction_is_clear_of_the_known_error": false, "orbital_moments_μB": {"spins along [110]": {"Gd": 0.016}, "spins along c": {"Gd": 0.018}}}, "structure": {"cell": {"a": 3.943, "c": 12.542}, "sites": [["Gd", "2a", 0, 0, 0], ["Y", "2a", 0, 0, 0.3245], ["O", "4b", 0, 0.5, 0.4096], ["Te", "2a", 0, 0, 0.6618]], "relaxed_in": "r²SCAN", "starting_structure": "a calculated one from the Open Quantum Materials Database"}, "ground_state": {"method": "r²SCAN", "program": "dft", "energy_above_hull_meV_per_atom": 1, "magnetic_order": "antiferromagnetic"}, "notes_on_the_results": {"notes": ["Spin–orbit coupling is added to the collinear state by second variation, and then self-consistently. In r²SCAN the spin moments within atomic spheres are Gd ±6.85 μB. Without spin–orbit coupling, and on a rough k-mesh, the gap is about 1.6 eV. With the coupling, the narrowest in the self-consistent runs is 1.57 eV.", "The easiest direction comes out as [110]. Spins along c cost 0.0022 meV per magnetic atom more, and along [1 −1 0], the hardest, 0.0037. The barrier between the first two is K = 0.0037 MJ/m³, to within about 0.0006 from the k-points and their smearing. K is less than semilocal functionals can miss by for half-filled f shells, so which direction is easier isn't settled. The order has less symmetry than the crystal, and this is for the domain whose spins are reversed by the shortest step along [1 −1 1] and kept by that along [111].", "In meV per magnetic atom, the energy along c less that along [110] is made of +0.083 from spin–orbit coupling in second variation, +0.001 from making it self-consistent and −0.082 from the dipolar fields between the atoms (without a sample's shape). Half the change in each element's spin–orbit energy is Gd +0.065, Y −0.005, O −0.008, Te +0.064. That splits what two elements cause together equally between them, and would add up to the first part if second order were exact. Here the shares add up to +0.116, which is far from it, so they are at best a rough guide to which element causes the anisotropy.", "Orbital moments are means over a site's atoms, projected on orthogonalised (Löwdin) atomic orbitals, in second variation, and positive where parallel to the atom's spin.", "The dipolar part is summed over the spin density of the run without spin–orbit coupling. It leaves out each atom's field on itself, taking an atom to be all the points that lie nearest to it. With touching spheres as the atoms, it would be −0.084 meV per magnetic atom, in place of −0.082.", "In its projected form, r²SCAN sees the spin density only along the direction that is being tested, so a tilt of the spins away from that direction has no exchange field.", "The finest k-mesh has 384 points, with a smearing of 0.05 eV. The directions are compared by their free energies at that smearing. The PAW data and the cutoff, of 594 eV, are the defaults of the DFT code."]}, "run_times": {"this_property": ["r²SCAN single point (10 atoms, 48 k-points, spin-polarised): 11 s on 8 vCPUs (Intel Xeon).", "NumPy and SciPy, dipolar sum over the spin density: 4 s on 8 vCPUs (Intel Xeon).", "r²SCAN single point with force-theorem magnetic anisotropy, continued from the converged state, 2 runs (10 atoms, 48 k-points, spin-polarised): 34 s and 97 s (384-point k-mesh for the non-self-consistent bands) on 8 vCPUs (Intel Xeon).", "r²SCAN+SOC single point, 3 runs (10 atoms, 384 k-points, non-collinear): 2.1 to 2.2 min each on 8 vCPUs (Intel Xeon), summing to 6.5 min.", "Together these used 71 vCPU-minutes."]}}